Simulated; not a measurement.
{"formula": "BaCaTe2", "space_group": "P6_3/mmc", "property": "relaxed structure and formation energy", "method": {"name": "r²SCAN+rVV10", "program": "dft"}, "notes": ["A learned potential took the relaxation's first steps, and DFT finished it. No distortion of lower symmetry was looked for, except any that an order of spins or orbitals brings, so the crystal may be unstable against one.", "The values with spin–orbit coupling rest on a further run, with no atom moved. All the others leave it out.", "The hull is built from a list of measured and predicted phases of these elements, in the same method. Most of those were relaxed by a learned potential and then loosely by DFT, which in a few left the potential's cell as it was.", "The formation energy is relative to bcc Ba, fcc Ca and trigonal Te.", "The gap in r²SCAN+rVV10 is typically 20 to 30% too narrow, by our tests.", "With spin–orbit coupling a gap in r²SCAN+rVV10 is usually too narrow, so it needn't be nearer the real one than the gap without."], "caution": "Some of these results are doubtful; see the notes after them.", "structure": {"cell": {"a": 4.653, "c": 15.819}, "sites": [["Ba", "2c", "1/3", "2/3", 0.25], ["Ca", "2a", 0, 0, 0], ["Te", "4f", "1/3", "2/3", 0.6113]], "relaxed_in": "r²SCAN+rVV10", "before_relaxation": {"source": "a calculated one from the Alexandria database", "space_group": "P6_3/mmc", "cell": {"a": 4.705, "c": 15.914}, "sites": [["Ba", "2c", "1/3", "2/3", 0.25], ["Ca", "2a", 0, 0, 0], ["Te", "4f", "1/3", "2/3", 0.6111]]}}, "values": {"formation_energy_eV_per_atom": -1.968, "energy_above_hull_meV_per_atom": 52, "cohesive_energy_eV_per_atom": 4.33, "band_gap_eV": 1.62, "gap_is_direct": false, "least_direct_gap_eV": 2.4, "density_g_per_cm3": 4.84, "volume_Å3_per_atom": 37.08, "magnetic_order": "none", "formation_energy_with_spin_orbit_eV_per_atom": -1.961, "band_gap_with_spin_orbit_eV": 1.49, "least_direct_gap_with_spin_orbit_eV": 2.25, "dimensions_of_bonding": 3, "is_polar": false, "nearest_neighbours_Å": {"Ca–Te": 3.21, "Ba–Te": 3.47}, "neighbours": {"Ba": "6 Te at 3.47 Å [BaTe₆ trigonal prism]", "Ca": "6 Te at 3.21 Å [CaTe₆ octahedron]", "Te": "3 Ca at 3.21 Å and 3 Ba at 3.47 Å"}, "lowest_mixture_of_other_formulas": [{"formula": "BaTe", "space_group": "Fm-3m", "share_of_atoms": 0.5, "formation_energy_eV_per_atom": -2.114, "structure_is_from": "the Materials Project"}, {"formula": "CaTe", "space_group": "Fm-3m", "share_of_atoms": 0.5, "formation_energy_eV_per_atom": -1.927, "structure_is_from": "the Materials Project"}], "energy_above_that_mixture_meV_per_atom": 52}, "notes_on_the_results": {"notes": ["Through its 6 Te, Ba shares edges with 6 Ba and 6 Ca, and corners with 6 Ca. Through its 6 Te, Ca shares edges with 6 Ba and 6 Ca, and corners with 6 Ba.", "Another structure of this formula, one from Alexandria in space group R-3m, lies 27 meV per atom below the crystal. That structure has a formation energy of −1.995 eV per atom and 37.2 Å³ per atom, and is listed with 4 atoms in its primitive cell. On its own mesh of k-points, that structure's gap is 1.8 eV in r²SCAN+rVV10.", "No moments survive from a start with parallel spins.", "The band gap is indirect, from Γ to M. The least direct gap lies at a point near k = (0.33, 0, 0). Here k is in the reciprocal axes of the conventional cell."], "on_the_method": {"known_error": "On compounds with a large volume per atom in our tests, it missed measured formation enthalpies by 0.06 eV per atom and volumes by 1.7% on average. Its competing phases and elements may have used any of our builds. Put on one zero, their energies agreed within 0.13 meV per atom in nine of ten, but about one magnetic run in fifty ended in another state."}}, "run_times": {"relaxation_and_ground_state": ["The learned potential PET-MAD, first guess at the structure, which DFT may not use (8 atoms): 13 s on 4 vCPUs (AMD EPYC).", "r²SCAN+rVV10 single point, 2 runs (8 atoms, 50 k-points): 7 s and 12 s (spin-polarised) on 4 vCPUs (AMD EPYC).", "r²SCAN+rVV10 relaxation (8 atoms, 50 k-points, 4 steps): 12 s on 4 vCPUs (AMD EPYC).", "r²SCAN+rVV10 relaxation (8 atoms, 192 k-points, 3 steps): 7 s on 16 vCPUs (AMD EPYC).", "r²SCAN+rVV10 single point with band energies, 2 runs (8 atoms, 50 k-points): 13 s (bands at 29 k-points) and 17 s (bands at 44 k-points) on 4 vCPUs (AMD EPYC).", "r²SCAN+rVV10+SOC single point with band energies, 2 runs (8 atoms, 50 k-points): 9 s (with a search for the band edges over many further k-points) and 11 s (bands at 11 k-points) on 16 vCPUs (AMD EPYC).", "Together these used 12 vCPU-minutes."]}}